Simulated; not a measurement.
{"formula": "SrMg2Pd", "space_group": "Cmcm", "property": "plasma frequency and Fermi velocity", "method": {"name": "r²SCAN", "program": "The DFT code and BoltzTraP2 26.3.1", "known_error": "In our tests on 28 metals, its plasma frequencies missed the measured ones by 13% in the median and were mostly too high, most of all in the magnets Fe and FeSn, at 1.7 and 2.6 times the measured."}, "notes": ["BoltzTraP2 interpolated the bands from 1212 irreducible k-points. The sums over the Fermi surface are at 300 K, without spin–orbit coupling. The plasma frequency is Drude's, unscreened. All electrons are taken to have one mean free path λ, which isn't calculated. Correlations that make electrons heavier are left out."], "structure": {"cell": {"a": 4.402, "b": 11.278, "c": 8.187}, "sites": [["Sr", "4c", 0, 0.0519, 0.25], ["Mg", "8f", 0, 0.3323, 0.0607], ["Pd", "4c", 0, 0.7711, 0.25]], "relaxed_in": "r²SCAN", "starting_structure": "a calculated one from the Materials Project"}, "values": {"plasma_frequency_eV": 4.47, "rms_fermi_velocity_1e5_m_per_s": 5.69, "resistivity_times_mean_free_path_1e-16_ohm_m2": 16.0, "lowest_plasma_frequency_eV": 3.35, "highest_plasma_frequency_eV": 5.44, "resistivity_times_mean_free_path_along_best_axis_1e-16_ohm_m2": 11.7, "resistivity_times_mean_free_path_along_worst_axis_1e-16_ohm_m2": 26.9}, "ground_state": {"method": "r²SCAN", "program": "dft", "energy_above_hull_meV_per_atom": 0, "magnetic_order": "none"}, "notes_on_the_results": {"notes": ["The plasma frequency is 5.44 eV along c, 4.39 along a and 3.35 along b, with a root mean square of 4.47.", "The resistivity times λ is 11.7 × 10⁻¹⁶ Ω m² along c, 15.4 along a and 26.9 along b, with a harmonic mean of 16.0."]}, "run_times": {"this_property": ["r²SCAN single point with band energies (8 atoms, 240 k-points, bands at 83 k-points): 12 s on 4 vCPUs (AMD EPYC).", "r²SCAN single point with band energies, 6 runs (8 atoms, 240 k-points): from 8 s (bands at 193 k-points) to 27 s (bands at 1,212 k-points) on 16 vCPUs, summing to 1.8 min.", "BoltzTraP2, band interpolation and Boltzmann transport, 4 runs (8 atoms, 6 bands): from 5 s (83 irreducible k-points) to 9 s (1,212 irreducible k-points) on 4 vCPUs (AMD EPYC), summing to 24 s.", "Together these used 30 vCPU-minutes."]}}